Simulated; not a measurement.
{"formula": "K2CdSn", "space_group": "Cmcm", "property": "Bader charges", "method": {"name": "r²SCAN, with Bader's analysis of the density", "program": "our DFT code", "known_error": "In our tests on over 100 crystals, our DFT code's and VASP's mean charges of an element differed by 0.01 e in the median, and by about 0.3 e at most, in perchlorates, where our DFT code's match a calculation with all the electrons."}, "notes": ["A Bader charge is not an oxidation state: in a salt it's usually smaller, and in an alloy it also counts how the atoms share the space.", "Our own script averages the atoms' charges, and gives any maximum of the density on a bond between two like atoms of a non-metal or metalloid to those atoms.", "The values leave out spin–orbit coupling.", "The remaining notes are on the crystal's structure and ground state.", "The crystal's relaxation began in space group Ama2 with 8 atoms in the primitive cell, and ended within 0.03 Å of the higher symmetry of space group Cmcm."], "caution": "The crystal's structure or ground state is in some doubt; see the notes after the results.", "values": {"mean_charges_e": {"K": 0.73, "Cd": -0.32, "Sn": -1.15}, "mean_basin_volumes_Å3": {"K": 26.4, "Cd": 40.5, "Sn": 58.1}}, "structure": {"cell": {"a": 10.928, "b": 8.58, "c": 6.457}, "sites": [["K", "8g", 0.172, 0.3567, 0.25], ["Cd", "4a", 0, 0, 0], ["Sn", "4c", 0, 0.7364, 0.25]], "relaxed_in": "r²SCAN", "starting_structure": "a calculated one from the Materials Project"}, "ground_state": {"method": "r²SCAN", "program": "our DFT code", "energy_above_hull_meV_per_atom": 0, "magnetic_order": "none"}, "notes_on_the_results": {"notes": ["The remaining notes are on the crystal's structure and ground state.", "Learned potentials relaxed some other structures of this formula and put them higher, and DFT didn't calculate them, so one may still be lower.", "In r²SCAN, a gap as narrow as this crystal's is often half the real one, or less."]}, "run_times": {"this_property": ["Our DFT code, r²SCAN single point with Bader charges (8 atoms, 144 k-points): 18 s on 4 vCPUs (AMD EPYC)."]}}